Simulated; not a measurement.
{"formula": "PdSe2", "space_group": "C2/c", "property": "Seebeck coefficient against doping and temperature", "of": {"carriers": "electrons"}, "method": {"name": "Boltzmann equation at a constant relaxation time, on HSE06's bands with spin–orbit coupling, as our own script fitted them to its levels and r²SCAN's", "program": "The DFT code and BoltzTraP2 26.3.1", "known_error": "In our tests on five undoped semimetals at 300 K, it had the wrong sign in two, and missed the measured coefficients by 8 to 79 μV/K, while it gave another, Fe₂VAl, a false gap of about 1 eV. In our tests on 16 doped crystals with gaps under 1 eV in r²SCAN, it missed 66 measured coefficients by 20 μV/K in the median, and nine in ten by under 70."}, "notes": ["BoltzTraP2 interpolated the bands from 619 k-points that symmetry leaves distinct, and misses further points near the edges by about 2 meV.", "Each mass is that of one parabolic band with as many electrons and the same conductivity or Seebeck coefficient. Those are of the electrons alone, and count the undoped crystal's own among them.", "The values without an axis are for grains of all orientations side by side. In so low a symmetry the axes are the conductivity's principal ones, which are found anew at each doping and temperature.", "While one sign of carrier conducts, the coefficient depends on how the relaxation time changes with energy, and not on its length. The second set of values has scattering in proportion to the density of states, which in doped crystals missed measurements by more, nearly always falling short, and sometimes had the wrong sign.", "The highest power factor is sought among the dopings of 10¹⁷ to 10²¹ per cm³ that give the coefficient the carriers' own sign, and leave the Fermi level within 0.5 eV of the gap.", "Doping only moves the Fermi level in the static crystal's bands, which is crude at 10²¹ per cm³. Phonon drag and polarons are left out, and whether the crystal can be so doped or so heated isn't calculated."], "caution": "The crystal's structure or ground state is in some doubt; see the notes after the results.", "structure": {"cell": {"a": 10.95, "b": 4.184, "c": 6.712, "beta": 124.91}, "sites": [["Pd", "4c", 0.25, 0.25, 0], ["Se", "8f", 0.109, 0.1623, 0.556]], "relaxed_in": "r²SCAN", "starting_structure": "a calculated one from the Open Quantum Materials Database"}, "values": {"net_doping_per_cm3": [1e+18, 1e+19, 1e+20, 1e+21], "seebeck_coefficient_microvolt_per_K": {"300 K": [-514, -317, -136, -36], "600 K": [-568, -405, -214, -70], "900 K": [-223, -385, -264, -100]}, "seebeck_coefficient_with_scattering_by_density_of_states_microvolt_per_K": {"300 K": [-466, -272, -100, -14], "600 K": [-542, -355, -166, -31], "900 K": [-391, -378, -210, -50]}, "seebeck_coefficient_by_axis_microvolt_per_K": {"best conducting": {"300 K": [-511, -314, -133, -32], "600 K": [-575, -399, -209, -63], "900 K": [-316, -402, -255, -89]}, "second": {"300 K": [-518, -321, -138, -38], "600 K": [-544, -407, -216, -75], "900 K": [-71, -342, -267, -108]}, "third": {"300 K": [-523, -327, -153, -49], "600 K": [-580, -433, -244, -92], "900 K": [-168, -390, -298, -126]}}, "conductivity_over_relaxation_time_1e18_per_ohm_m_s": {"300 K": [0.11, 1.1, 11, 86], "600 K": [0.11, 1.0, 10, 83], "900 K": [0.59, 1.1, 9.3, 79]}, "conductivity_over_relaxation_time_by_axis_1e18_per_ohm_m_s": {"best conducting": {"300 K": [0.22, 2.2, 21, 160], "600 K": [0.21, 2.0, 19, 150], "900 K": [1.0, 2.1, 18, 140]}, "second": {"300 K": [0.08, 0.8, 7.8, 64], "600 K": [0.082, 0.76, 7.4, 63], "900 K": [0.53, 0.89, 7.0, 61]}, "third": {"300 K": [0.029, 0.29, 2.9, 38], "600 K": [0.034, 0.31, 3.2, 38], "900 K": [0.23, 0.42, 3.4, 38]}}, "undoped_seebeck_coefficient_microvolt_per_K": {"600 K": -244, "900 K": -175}, "undoped_seebeck_coefficient_with_scattering_by_density_of_states_microvolt_per_K": {"600 K": -550, "900 K": -382}, "undoped_seebeck_coefficient_by_axis_microvolt_per_K": {"best conducting": {"600 K": -395, "900 K": -281}, "second": {"600 K": -9, "900 K": -11}, "third": {"600 K": -130, "900 K": -117}}, "undoped_conductivity_over_relaxation_time_1e18_per_ohm_m_s": {"600 K": 0.033, "900 K": 0.56}, "undoped_conductivity_over_relaxation_time_by_axis_1e18_per_ohm_m_s": {"best conducting": {"600 K": 0.056, "900 K": 0.93}, "second": {"600 K": 0.031, "900 K": 0.52}, "third": {"600 K": 0.011, "900 K": 0.22}}, "undoped_carriers_of_each_sign_per_cm3": {"600 K": 2.2e+17, "900 K": 4.1e+18}, "fermi_level_above_the_conduction_band_bottom_eV": {"300 K": [-0.09, -0.03, 0.05, 0.28], "600 K": [-0.23, -0.12, 0.02, 0.27], "900 K": [-0.29, -0.21, -0.03, 0.25]}, "conductivity_mass_in_electron_masses": {"300 K": [0.25, 0.25, 0.26, 0.33], "600 K": [0.27, 0.27, 0.28, 0.34], "900 K": [0.3, 0.3, 0.3, 0.36]}, "seebeck_mass_in_electron_masses": {"300 K": [1.2, 1.2, 1.1, 1.2], "600 K": [1.2, 1.2, 1.2, 1.2], "900 K": [1.2, 1.2, 1.2, 1.2]}, "highest_power_factor_over_relaxation_time_1e10_W_per_m_K2_s": {"300 K": 20, "600 K": 53, "900 K": 88}, "doping_at_that_power_factor_per_cm3": {"300 K": 9e+19, "600 K": 3e+20, "900 K": 4e+20}, "seebeck_coefficient_at_that_power_factor_microvolt_per_K": {"300 K": -144, "600 K": -142, "900 K": -151}, "gap_of_these_bands_eV": 0.71}, "ground_state": {"method": "r²SCAN", "program": "dft", "energy_above_hull_meV_per_atom": 0, "magnetic_order": "none"}, "notes_on_the_results": {"notes": ["The bands are r²SCAN's, corrected by a fit to HSE06's own levels at 59 k-points. Near the edges the fit misses a point that is left out of it by about 10 meV, on average.", "The bands have a gap of 0.71 eV, against a gap of 0.15 eV in r²SCAN with spin–orbit coupling. HSE06 was made self-consistent on a thin k-mesh, which can widen a narrow gap by about 0.05 eV.", "Within 0.3 eV of their bottom, the conduction bands have minima at a point near k = (0.47, 0.45, −0.12) (4 valleys), at a point near k = (1, 0.31, 0) (2 valleys, 0.09 eV higher) and at a point near k = (0.3, 0, −0.52) (2 valleys, 0.21 eV higher). Here k is in the reciprocal axes of the conventional cell. Valleys with a barrier of under 15 meV between them count as one.", "The undoped crystal's own electrons and holes change the coefficient by 10 μV/K or more up to 10¹⁸ per cm³ at 600 K and up to 10¹⁹ at 900 K, and the second set's often at heavier doping and lower temperature too. Those values hang on the gap, and on giving electrons and holes the same relaxation time.", "The undoped values hang on the gap, and the coefficient above all on the assumption that electrons and holes have the same relaxation time. At 300 K the gap is too wide for the sums to give them.", "The remaining notes are on the crystal's structure and ground state.", "In r²SCAN, a gap as narrow as this crystal's is often half the real one, or less."]}, "run_times": {"this_property": ["r²SCAN+SOC single point with band energies, 9 runs (6 atoms, 180 k-points): from 11 s (bands at 4 k-points) to 48 s (bands at 102 k-points) on 16 vCPUs, summing to 4.0 min.", "Gaussian-process model of a hybrid's correction to the bands, 4 runs: 1 to 2 s each on 4 vCPUs (Intel Xeon), summing to 5 s.", "HSE06+SOC single point with band energies, 3 runs (6 atoms, 36 k-points, light settings): from 2.9 min to 3.3 min (both of those: bands at 14 k-points) on 16 vCPUs (AMD EPYC), summing to 9.5 min.", "BoltzTraP2, band interpolation and Boltzmann transport (6 atoms, 5 bands, 619 irreducible k-points): 6 s on 4 vCPUs (Intel Xeon).", "BoltzTraP2, band interpolation and search for valleys (6 atoms, 5 bands, 619 irreducible k-points): 5 s on 4 vCPUs (Intel Xeon).", "Together these used 3.6 vCPU-hours."]}}